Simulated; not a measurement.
{"material": "NiSb₂ on Ge(111)", "family": "metallic compounds on silicon and germanium", "design": {"semiconductor": "Ge", "face": "(111)", "contact": "NiSb2"}, "name": "NiSb₂ on Ge(111)", "semiconductor": "Ge", "semiconductor_face": "(111)", "contact": "NiSb2", "contact_structure": "relaxed from COD 9012553", "contact_space_group": "Pnnm", "spin": "none, so any magnetic order is left out", "terminating_element": null, "segregated_element": null, "method": "Periodic cells of alternating semiconductor and contact, each with two interfaces and its own orientation of the contact, which takes the strain. The learned potential PET-MAD chose each cell's endings and arrangement. Our DFT code then relaxed all but the semiconductor's middle in r²SCAN (PAW, 480 eV). A barrier joins r²SCAN's Fermi level to the bulk's HSE06 band edges through the electrostatic potential in that middle, with spin–orbit coupling in the valence edge. It and the interface energy are means of the cell's two interfaces. The interface energy is against the bulk semiconductor and the strained contact, whose strain energy is the learned potential's, at the chemical potentials given, which are in the middle of any range that is left free, and against the pure element for any added atoms. That with no reservoir has each cell at the potentials that favour it least, of those that the two crystals allow. A relaxation has settled once its forces are under 0.12 eV/Å and the next step promises under 0.03 eV, or once they are under 0.35 eV/Å and two steps have gained under 0.03 eV.", "check_against_measurements": {"summary": "This method failed its comparison with measurements on such contacts. Against published barriers of 12 compound contacts on Si and Ge, half of them sputtered nitrides and most with one reading, it was 0.30 eV off (root mean square). The difference between two contacts was 0.36 eV off, which is worse than the 0.26 eV of predicting none, and had the right sign in only 7 of 18 pairs that differ by 0.2 eV or more. Three of the nitrides, including the worst miss, had an amorphous layer at the interface, which the calculation lacks, but it fails without them too. SiGe and interface energies are unchecked. So these values are this method's, and aren't known to be a real contact's.", "properties": {}}, "known_limit": "In the comparison with measurements, six of the seven contacts on Ge whose electron barriers were calculated under 0.35 eV measure 0.49 to 0.60 eV. So a low calculated electron barrier on Ge, or a high one for holes, is probably not a real contact's.", "notes": ["every interface is clean and at 0 K; the search lets the outer 3 to 4 Å of each crystal mix, which for a reactive metal can take up most or all of the contact, as that may be only 11 Å thick", "the search is short and can miss the lowest arrangement, and the barriers have no image lowering or band bending", "the k-mesh is shifted to leave out the zone's centre, so states at a band's very edge aren't sampled; a negative barrier means that the Fermi level lies in the band, and its size is rough", "VASP supplied the band edges' small steps from the k-mesh to the true extrema, and the spin–orbit shift"], "caution": "Some of these results are doubtful; see the notes after them.", "electron_barrier_eV": 0.71, "hole_barrier_eV": -0.05, "hse06_band_gap_eV": 0.65, "interface_energy_J_per_m2": 0.79, "interface_energy_with_no_reservoir_J_per_m2": 0.89, "values_are": "means over the cells", "cells_without_a_result": 0, "barrier_standard_error_eV": 0.1, "barrier_standard_error_is": "from the 0.14 eV by which such a contact's cells usually scatter", "chemical_potentials_against_the_elements_eV": {"Ge": 0.0, "Ni": -0.29, "Sb": -0.15}, "cells": [{"contact_face": "(011)", "contact_strains_percent": [3.0, -6.1], "area_angstrom2": 111.6, "formula": "Ge111Ni24Sb47", "electron_barrier_eV": 0.73, "hole_barrier_eV": -0.08, "interface_energy_J_per_m2": 0.69, "k_mesh": [4, 2, 1], "largest_force_eV_per_angstrom": 0.054, "relaxation_settled": true, "thickest_mixed_layer_angstrom": 0.2, "contact_atoms": 71, "contact_atoms_over_3.6_angstrom_from_the_semiconductors": 40, "structure_from_the_learned_potential": {"lattice_angstrom": [[0.0, 6.951, 0.0], [-16.053, 0.0, 0.0], [1.961, 0.665, 36.057]], "species": ["Sb", "Sb", "Sb", "Sb", "Sb", "Sb", "Ni", "Ni", "Ni", "Ni", "Ni", "Ni", "Sb", "Sb", "Sb", "Sb", "Sb", "Sb", "Ge", "Ge", "Ge", "Ge", "Ge", "Ge", "Ge", "Ge", "Ge", "Ge", "Ge", "Ge", "Ge", "Ge", "Ge", "Ge", "Ge", "Ge", "Ge", "Ge", "Ge", "Ge", "Ge", "Ge", "Ge", "Ge", "Ge", "Ge", "Ge", "Ge", "Ge", "Ge", "Ge", "Ge", "Ge", "Ge", "Ge", "Ge", "Ge", "Ge", "Ge", "Ge", "Ge", "Ge", "Ge", "Ge", "Ge", "Ge", "Ge", "Ge", "Ge", "Ge", "Ge", "Ge", "Ge", "Ge", "Ge", "Ge", "Ge", "Ge", "Ge", "Ge", "Ge", "Ge", "Ge", "Ge", "Ge", "Ge", "Ge", "Ge", "Ge", "Ge", "Ge", "Ge", "Ge", "Ge", "Ge", "Ge", "Ge", "Ge", "Ge", "Ge", "Ge", "Ge", "Ge", "Ge", "Ge", "Ge", "Ge", "Ge", "Ge", "Ge", "Ge", "Ge", "Ge", "Ge", "Ge", "Ge", "Ge", "Ge", "Ge", "Ge", "Ge", "Ge", "Ge", "Ge", "Ge", "Ge", "Ge", "Ge", "Sb", "Sb", "Sb", "Sb", "Sb", "Ge", "Ni", "Ni", "Ni", "Ni", "Ni", "Ni", "Sb", "Sb", "Sb", "Sb", "Sb", "Sb", "Sb", "Sb", "Sb", "Sb", "Sb", "Sb", "Ni", "Ni", "Ni", "Ni", "Ni", "Ni", "Sb", "Sb", "Sb", "Sb", "Sb", "Sb", "Sb", "Sb", "Sb", "Sb", "Sb", "Sb", "Ni", "Ni", "Ni", "Ni", "Ni", "Ni", "Sb", "Sb", "Sb", "Sb", "Sb", "Sb"], "cartesian_positions_angstrom": [[-1.136, 5.624, -14.078], [-0.866, 2.149, -14.076], [-11.591, 2.194, -14.083], [-6.458, 5.67, -14.086], [-11.918, 5.627, -14.078], [-6.133, 2.152, -14.08], [-7.731, 0.544, -12.927], [-10.32, 4.021, -12.926], [-13.085, 0.55, -12.82], [-4.965, 4.024, -12.823], [-15.828, 3.981, -12.764], [-2.226, 0.506, -12.763], [-9.589, 6.092, -11.787], [-8.463, 2.618, -11.791], [-14.434, 5.711, -11.559], [-3.624, 2.234, -11.558], [-14.541, 2.287, -11.442], [-3.508, 5.758, -11.442], [-0.421, 0.416, -11.088], [-1.579, 3.887, -11.084], [-11.656, 0.674, -10.996], [-6.396, 4.149, -10.999], [-7.142, 6.543, -10.854], [-10.905, 3.069, -10.852], [-3.981, 6.918, -8.823], [-14.073, 3.439, -8.82], [-0.068, 0.013, -8.623], [-1.933, 3.488, -8.621], [-12.068, 0.019, -8.63], [-5.982, 3.497, -8.632], [-7.983, 0.016, -8.574], [-10.068, 3.49, -8.57], [-5.955, 1.154, -7.817], [-12.098, 4.627, -7.817], [-16.009, 4.633, -7.797], [-2.046, 1.157, -7.796], [-3.967, 4.66, -7.797], [-14.085, 1.182, -7.797], [-10.05, 1.158, -7.77], [-8.002, 4.636, -7.771], [-6.02, 1.158, -5.325], [-8.027, 4.634, -5.325], [-2.007, 1.158, -5.325], [-4.013, 4.634, -5.325], [-14.047, 1.158, -5.325], [0.0, 4.634, -5.325], [-10.033, 1.158, -5.325], [-12.04, 4.634, -5.325], [-4.013, 2.317, -4.506], [-6.02, 5.793, -4.506], [0.0, 2.317, -4.506], [-2.007, 5.793, -4.506], [-12.04, 2.317, -4.506], [-14.047, 5.793, -4.506], [-8.027, 2.317, -4.506], [-10.033, 5.793, -4.506], [-4.013, 2.317, -2.048], [-6.02, 5.793, -2.048], [0.0, 2.317, -2.048], [-2.007, 5.793, -2.048], [-12.04, 2.317, -2.048], [-14.047, 5.793, -2.048], [-8.027, 2.317, -2.048], [-10.033, 5.793, -2.048], [-2.007, 3.476, -1.229], [-4.013, 6.951, -1.229], [-14.047, 3.476, -1.229], [0.0, 6.951, -1.229], [-10.033, 3.476, -1.229], [-12.04, 6.951, -1.229], [-6.02, 3.476, -1.229], [-8.027, 6.951, -1.229], [-2.007, 3.476, 1.229], [-4.013, 6.951, 1.229], [-14.047, 3.476, 1.229], [0.0, 6.951, 1.229], [-10.033, 3.476, 1.229], [-12.04, 6.951, 1.229], [-6.02, 3.476, 1.229], [-8.027, 6.951, 1.229], [0.0, 4.634, 2.048], [-2.007, 1.158, 2.048], [-12.04, 4.634, 2.048], [-14.047, 1.158, 2.048], [-8.027, 4.634, 2.048], [-10.033, 1.158, 2.048], [-4.013, 4.634, 2.048], [-6.02, 1.158, 2.048], [0.0, 4.634, 4.506], [-2.007, 1.158, 4.506], [-12.04, 4.634, 4.506], [-14.047, 1.158, 4.506], [-8.027, 4.634, 4.506], [-10.033, 1.158, 4.506], [-4.013, 4.634, 4.506], [-6.02, 1.158, 4.506], [-14.047, 5.793, 5.325], [0.0, 2.317, 5.325], [-10.033, 5.793, 5.325], [-12.04, 2.317, 5.325], [-6.02, 5.793, 5.325], [-8.027, 2.317, 5.325], [-2.007, 5.793, 5.325], [-4.013, 2.317, 5.325], [-1.963, 5.777, 7.738], [-12.08, 2.31, 7.757], [-6.07, 5.73, 7.783], [-8.022, 2.244, 7.796], [-4.044, 2.36, 7.816], [-10.015, 5.832, 7.814], [-0.002, 2.366, 7.825], [-14.044, 5.847, 7.826], [-4.013, 6.922, 8.372], [-10.048, 3.465, 8.447], [-0.052, 0.059, 8.694], [-14.001, 3.538, 8.694], [-2.02, 3.495, 8.719], [-12.031, 0.022, 8.723], [-6.112, 3.443, 8.73], [-7.974, 6.907, 8.776], [-3.343, 6.812, 10.661], [-10.641, 3.485, 10.78], [-0.961, 0.591, 11.002], [-13.1, 4.039, 11.008], [-12.333, 6.464, 11.19], [-1.723, 3.013, 11.194], [-6.61, 3.395, 11.238], [-7.646, 6.644, 11.313], [-4.685, 1.646, 12.021], [-9.527, 1.464, 12.049], [-15.706, 4.548, 12.038], [-14.405, 1.057, 12.051], [-4.605, 4.986, 12.084], [-9.494, 5.139, 12.179], [-3.089, 3.266, 13.135], [-0.261, 6.72, 13.135], [-11.009, 6.708, 13.144], [-13.836, 3.236, 13.141], [-8.275, 3.329, 13.179], [-5.921, 6.783, 13.216], [-1.855, 5.123, 14.353], [-1.589, 1.578, 14.329], [-12.522, 5.04, 14.333], [-12.268, 1.621, 14.36], [-6.926, 1.681, 14.512], [-7.251, 5.137, 14.516], [-15.302, 3.003, 15.243], [-4.529, 3.07, 15.318], [-9.877, 3.071, 15.239], [-14.868, 6.476, 15.246], [-4.272, 6.543, 15.262], [-9.613, 6.543, 15.323], [-3.042, 1.413, 16.498], [-8.43, 1.444, 16.566], [-13.755, 1.407, 16.49], [-0.371, 4.886, 16.486], [-5.714, 4.912, 16.572], [-11.09, 4.887, 16.508], [-1.857, 3.255, 17.746], [-7.241, 3.288, 17.796], [-12.58, 3.251, 17.735], [-1.552, 6.729, 17.729], [-6.898, 6.768, 17.792], [-12.275, 6.729, 17.755], [-15.256, 1.189, 18.602], [-4.519, 1.208, 18.639], [-9.94, 1.205, 18.641], [-14.929, 4.665, 18.605], [-4.193, 4.678, 18.641], [-9.614, 4.683, 18.646], [-3.013, 6.528, 19.869], [-8.426, 6.531, 19.87], [-13.767, 6.514, 19.86], [-0.365, 3.04, 19.858], [-5.706, 3.056, 19.871], [-11.119, 3.054, 19.876], [-1.791, 1.396, 21.16], [-7.275, 1.453, 21.085], [-12.594, 1.41, 21.131], [-1.539, 4.886, 21.129], [-6.856, 4.931, 21.086], [-12.341, 4.874, 21.164]]}, "structure_relaxed_in_r2scan": {"lattice_angstrom": [[0.0, 6.951, 0.0], [-16.053, 0.0, 0.0], [1.957, 0.781, 35.986]], "species": ["Sb", "Sb", "Sb", "Sb", "Sb", "Sb", "Ni", "Ni", "Ni", "Ni", "Ni", "Ni", "Sb", "Sb", "Sb", "Sb", "Sb", "Sb", "Ge", "Ge", "Ge", "Ge", "Ge", "Ge", "Ge", "Ge", "Ge", "Ge", "Ge", "Ge", "Ge", "Ge", "Ge", "Ge", "Ge", "Ge", "Ge", "Ge", "Ge", "Ge", "Ge", "Ge", "Ge", "Ge", "Ge", "Ge", "Ge", "Ge", "Ge", "Ge", "Ge", "Ge", "Ge", "Ge", "Ge", "Ge", "Ge", "Ge", "Ge", "Ge", "Ge", "Ge", "Ge", "Ge", "Ge", "Ge", "Ge", "Ge", "Ge", "Ge", "Ge", "Ge", "Ge", "Ge", "Ge", "Ge", "Ge", "Ge", "Ge", "Ge", "Ge", "Ge", "Ge", "Ge", "Ge", "Ge", "Ge", "Ge", "Ge", "Ge", "Ge", "Ge", "Ge", "Ge", "Ge", "Ge", "Ge", "Ge", "Ge", "Ge", "Ge", "Ge", "Ge", "Ge", "Ge", "Ge", "Ge", "Ge", "Ge", "Ge", "Ge", "Ge", "Ge", "Ge", "Ge", "Ge", "Ge", "Ge", "Ge", "Ge", "Ge", "Ge", "Ge", "Ge", "Ge", "Ge", "Ge", "Ge", "Sb", "Sb", "Sb", "Sb", "Sb", "Ge", "Ni", "Ni", "Ni", "Ni", "Ni", "Ni", "Sb", "Sb", "Sb", "Sb", "Sb", "Sb", "Sb", "Sb", "Sb", "Sb", "Sb", "Sb", "Ni", "Ni", "Ni", "Ni", "Ni", "Ni", "Sb", "Sb", "Sb", "Sb", "Sb", "Sb", "Sb", "Sb", "Sb", "Sb", "Sb", "Sb", "Ni", "Ni", "Ni", "Ni", "Ni", "Ni", "Sb", "Sb", "Sb", "Sb", "Sb", "Sb"], "cartesian_positions_angstrom": [[-1.143, 5.633, -14.038], [-0.858, 2.157, -14.039], [-11.58, 2.197, -14.048], [-6.476, 5.674, -14.051], [-11.964, 5.62, -14.032], [-6.089, 2.145, -14.032], [-7.734, 0.56, -12.927], [-10.323, 4.034, -12.924], [-13.112, 0.582, -12.808], [-4.943, 4.06, -12.811], [-15.814, 3.994, -12.763], [-2.244, 0.519, -12.764], [-9.604, 6.108, -11.77], [-8.451, 2.633, -11.771], [-14.455, 5.732, -11.566], [-3.604, 2.256, -11.566], [-14.574, 2.31, -11.392], [-3.481, 5.782, -11.394], [-0.436, 0.43, -11.059], [-1.568, 3.904, -11.06], [-11.666, 0.694, -10.972], [-6.39, 4.169, -10.975], [-7.162, 6.552, -10.831], [-10.893, 3.077, -10.828], [-3.995, 6.883, -8.769], [-14.064, 3.408, -8.767], [-0.072, -0.001, -8.609], [-1.934, 3.474, -8.609], [-12.069, 0.008, -8.621], [-5.988, 3.484, -8.623], [-8.005, 0.017, -8.547], [-10.052, 3.492, -8.545], [-5.976, 1.14, -7.818], [-12.083, 4.615, -7.818], [-16.014, 4.616, -7.797], [-2.046, 1.141, -7.797], [-3.974, 4.621, -7.791], [-14.084, 1.145, -7.792], [-10.056, 1.154, -7.77], [-8.001, 4.63, -7.771], [-6.02, 1.158, -5.325], [-8.027, 4.634, -5.325], [-2.007, 1.158, -5.325], [-4.013, 4.634, -5.325], [-14.047, 1.158, -5.325], [0.0, 4.634, -5.325], [-10.033, 1.158, -5.325], [-12.04, 4.634, -5.325], [-4.013, 2.317, -4.506], [-6.02, 5.793, -4.506], [0.0, 2.317, -4.506], [-2.007, 5.793, -4.506], [-12.04, 2.317, -4.506], [-14.047, 5.793, -4.506], [-8.027, 2.317, -4.506], [-10.033, 5.793, -4.506], [-4.013, 2.317, -2.048], [-6.02, 5.793, -2.048], [0.0, 2.317, -2.048], [-2.007, 5.793, -2.048], [-12.04, 2.317, -2.048], [-14.047, 5.793, -2.048], [-8.027, 2.317, -2.048], [-10.033, 5.793, -2.048], [-2.007, 3.476, -1.229], [-4.013, 6.951, -1.229], [-14.047, 3.476, -1.229], [0.0, 6.951, -1.229], [-10.033, 3.476, -1.229], [-12.04, 6.951, -1.229], [-6.02, 3.476, -1.229], [-8.027, 6.951, -1.229], [-2.007, 3.476, 1.229], [-4.013, 6.951, 1.229], [-14.047, 3.476, 1.229], [0.0, 6.951, 1.229], [-10.033, 3.476, 1.229], [-12.04, 6.951, 1.229], [-6.02, 3.476, 1.229], [-8.027, 6.951, 1.229], [0.0, 4.634, 2.048], [-2.007, 1.158, 2.048], [-12.04, 4.634, 2.048], [-14.047, 1.158, 2.048], [-8.027, 4.634, 2.048], [-10.033, 1.158, 2.048], [-4.013, 4.634, 2.048], [-6.02, 1.158, 2.048], [0.0, 4.634, 4.506], [-2.007, 1.158, 4.506], [-12.04, 4.634, 4.506], [-14.047, 1.158, 4.506], [-8.027, 4.634, 4.506], [-10.033, 1.158, 4.506], [-4.013, 4.634, 4.506], [-6.02, 1.158, 4.506], [-14.047, 5.793, 5.325], [0.0, 2.317, 5.325], [-10.033, 5.793, 5.325], [-12.04, 2.317, 5.325], [-6.02, 5.793, 5.325], [-8.027, 2.317, 5.325], [-2.007, 5.793, 5.325], [-4.013, 2.317, 5.325], [-1.96, 5.777, 7.734], [-12.075, 2.309, 7.753], [-6.056, 5.724, 7.784], [-8.019, 2.238, 7.793], [-4.033, 2.349, 7.812], [-10.016, 5.822, 7.814], [0.002, 2.367, 7.83], [-14.048, 5.842, 7.832], [-4.005, 6.914, 8.371], [-10.043, 3.453, 8.439], [-0.05, 0.054, 8.677], [-13.998, 3.527, 8.68], [-2.023, 3.49, 8.702], [-12.026, 0.014, 8.708], [-6.096, 3.424, 8.702], [-7.969, 6.892, 8.751], [-3.345, 6.755, 10.673], [-10.641, 3.436, 10.775], [-0.975, 0.566, 10.98], [-13.083, 4.019, 10.991], [-12.328, 6.446, 11.166], [-1.736, 2.995, 11.168], [-6.58, 3.347, 11.202], [-7.666, 6.64, 11.294], [-4.691, 1.594, 12.037], [-9.533, 1.448, 12.078], [-15.708, 4.543, 12.01], [-14.412, 1.058, 12.022], [-4.61, 4.95, 12.1], [-9.48, 5.093, 12.19], [-3.089, 3.229, 13.152], [-0.253, 6.705, 13.133], [-11.013, 6.678, 13.157], [-13.847, 3.227, 13.139], [-8.288, 3.288, 13.226], [-5.917, 6.737, 13.247], [-1.852, 5.107, 14.327], [-1.577, 1.556, 14.335], [-12.53, 5.024, 14.333], [-12.28, 1.608, 14.335], [-6.918, 1.642, 14.527], [-7.265, 5.104, 14.529], [-15.32, 3.003, 15.24], [-4.55, 3.057, 15.31], [-9.894, 3.052, 15.233], [-14.85, 6.473, 15.243], [-4.263, 6.528, 15.252], [-9.594, 6.533, 15.317], [-3.045, 1.412, 16.491], [-8.446, 1.438, 16.568], [-13.758, 1.413, 16.471], [-0.374, 4.891, 16.465], [-5.703, 4.905, 16.57], [-11.091, 4.885, 16.499], [-1.871, 3.268, 17.716], [-7.256, 3.287, 17.77], [-12.606, 3.263, 17.7], [-1.528, 6.74, 17.697], [-6.89, 6.764, 17.766], [-12.267, 6.738, 17.723], [-15.269, 1.228, 18.59], [-4.545, 1.239, 18.634], [-9.963, 1.234, 18.633], [-14.922, 4.703, 18.589], [-4.178, 4.708, 18.634], [-9.599, 4.715, 18.642], [-3.004, 6.571, 19.845], [-8.433, 6.567, 19.851], [-13.775, 6.566, 19.817], [-0.365, 3.09, 19.815], [-5.709, 3.091, 19.851], [-11.137, 3.094, 19.85], [-1.806, 1.458, 21.109], [-7.321, 1.513, 21.053], [-12.661, 1.477, 21.081], [-1.479, 4.955, 21.076], [-6.822, 4.989, 21.056], [-12.334, 4.934, 21.112]]}}, {"contact_face": "(011)", "contact_strains_percent": [3.0, -6.1], "area_angstrom2": 111.6, "formula": "Ge118Ni33Sb48", "electron_barrier_eV": 0.68, "hole_barrier_eV": -0.03, "interface_energy_J_per_m2": 0.88, "rough_electron_barriers_at_the_semiconductors_upper_and_lower_faces_from_the_field_in_its_middle_eV": [0.62, 0.74], "k_mesh": [4, 2, 1], "largest_force_eV_per_angstrom": 0.078, "relaxation_settled": true, "thickest_mixed_layer_angstrom": 0.3, "contact_atoms": 81, "contact_atoms_over_3.6_angstrom_from_the_semiconductors": 44, "structure_from_the_learned_potential": {"lattice_angstrom": [[0.0, 6.951, 0.0], [-16.053, 0.0, 0.0], [0.238, -1.602, 38.48]], "species": ["Sb", "Sb", "Sb", "Sb", "Sb", "Sb", "Sb", "Sb", "Sb", "Sb", "Sb", "Sb", "Ni", "Ni", "Ni", "Ni", "Ni", "Ni", "Ge", "Ge", "Ge", "Ge", "Ge", "Ge", "Ni", "Ni", "Ge", "Ge", "Ge", "Ge", "Ge", "Ge", "Ge", "Ge", "Ge", "Ge", "Ge", "Ge", "Ge", "Ge", "Ge", "Ge", "Ge", "Ge", "Ge", "Ge", "Ge", "Ge", "Ge", "Ge", "Ge", "Ge", "Ge", "Ge", "Ge", "Ge", "Ge", "Ge", "Ge", "Ge", "Ge", "Ge", "Ge", "Ge", "Ge", "Ge", "Ge", "Ge", "Ge", "Ge", "Ge", "Ge", "Ge", "Ge", "Ge", "Ge", "Ge", "Ge", "Ge", "Ge", "Ge", "Ge", "Ge", "Ge", "Ge", "Ge", "Ge", "Ge", "Ge", "Ge", "Ge", "Ge", "Ge", "Ge", "Ge", "Ge", "Ge", "Ge", "Ge", "Ge", "Ge", "Ge", "Ge", "Ge", "Ge", "Ge", "Ge", "Ge", "Ge", "Ge", "Ge", "Ge", "Ge", "Ge", "Ge", "Ge", "Ge", "Ge", "Ge", "Ge", "Ge", "Ge", "Ge", "Ge", "Ge", "Ge", "Ge", "Ge", "Ge", "Ge", "Ge", "Ni", "Ge", "Ge", "Ge", "Ge", "Ge", "Ge", "Ge", "Ni", "Ni", "Ni", "Ni", "Ni", "Ni", "Sb", "Sb", "Sb", "Sb", "Sb", "Sb", "Sb", "Sb", "Sb", "Sb", "Sb", "Sb", "Ni", "Ni", "Ni", "Ni", "Ni", "Ni", "Sb", "Sb", "Sb", "Sb", "Sb", "Sb", "Sb", "Sb", "Sb", "Sb", "Sb", "Sb", "Ni", "Ni", "Ni", "Ni", "Ni", "Ni", "Sb", "Sb", "Sb", "Sb", "Sb", "Sb", "Sb", "Sb", "Sb", "Sb", "Sb", "Sb", "Ni", "Ni", "Ni", "Ni", "Ni", "Ni"], "cartesian_positions_angstrom": [[-13.527, 6.883, -15.132], [-8.527, 3.409, -15.135], [-2.821, 6.929, -15.138], [-3.183, 3.456, -15.138], [-8.202, 6.87, -15.042], [-13.853, 3.396, -15.041], [-0.445, 5.455, -14.361], [-5.561, 1.978, -14.366], [-10.892, 1.976, -14.23], [-11.163, 5.452, -14.226], [-0.23, 2.039, -14.19], [-5.772, 5.515, -14.191], [-15.002, 0.177, -13.037], [-7.055, 3.655, -13.037], [-1.847, 3.759, -13.014], [-4.158, 0.286, -13.016], [-9.752, 0.134, -12.909], [-12.302, 3.609, -12.91], [-8.628, 5.142, -12.103], [-13.431, 1.668, -12.106], [-13.564, 5.507, -12.06], [-8.495, 2.035, -12.063], [-2.416, 5.916, -12.064], [-3.595, 2.442, -12.068], [-6.051, 1.568, -11.9], [-16.012, 5.044, -11.896], [-10.364, 3.561, -11.244], [-11.698, 0.083, -11.244], [-5.601, 3.88, -11.146], [-0.408, 0.404, -11.145], [-4.931, 6.427, -10.967], [-1.075, 2.95, -10.965], [-14.494, 3.495, -10.87], [-7.57, 0.022, -10.872], [-10.066, 3.497, -8.735], [-12.0, 0.021, -8.736], [-5.999, 3.478, -8.69], [-16.059, 6.952, -8.689], [-4.061, 6.909, -8.652], [-1.951, 3.43, -8.652], [-14.023, 3.505, -8.488], [-8.044, 0.03, -8.491], [-8.034, 4.614, -7.816], [-14.03, 1.139, -7.814], [-3.995, 4.605, -7.798], [-2.013, 1.125, -7.799], [-10.072, 1.209, -7.791], [-11.996, 4.686, -7.791], [-0.008, 4.653, -7.763], [-6.007, 1.179, -7.764], [-6.02, 1.158, -5.325], [-8.027, 4.634, -5.325], [-2.007, 1.158, -5.325], [-4.013, 4.634, -5.325], [-14.047, 1.158, -5.325], [0.0, 4.634, -5.325], [-10.033, 1.158, -5.325], [-12.04, 4.634, -5.325], [-4.013, 2.317, -4.506], [-6.02, 5.793, -4.506], [0.0, 2.317, -4.506], [-2.007, 5.793, -4.506], [-12.04, 2.317, -4.506], [-14.047, 5.793, -4.506], [-8.027, 2.317, -4.506], [-10.033, 5.793, -4.506], [-4.013, 2.317, -2.048], [-6.02, 5.793, -2.048], [0.0, 2.317, -2.048], [-2.007, 5.793, -2.048], [-12.04, 2.317, -2.048], [-14.047, 5.793, -2.048], [-8.027, 2.317, -2.048], [-10.033, 5.793, -2.048], [-2.007, 3.476, -1.229], [-4.013, 6.951, -1.229], [-14.047, 3.476, -1.229], [0.0, 6.951, -1.229], [-10.033, 3.476, -1.229], [-12.04, 6.951, -1.229], [-6.02, 3.476, -1.229], [-8.027, 6.951, -1.229], [-2.007, 3.476, 1.229], [-4.013, 6.951, 1.229], [-14.047, 3.476, 1.229], [0.0, 6.951, 1.229], [-10.033, 3.476, 1.229], [-12.04, 6.951, 1.229], [-6.02, 3.476, 1.229], [-8.027, 6.951, 1.229], [0.0, 4.634, 2.048], [-2.007, 1.158, 2.048], [-12.04, 4.634, 2.048], [-14.047, 1.158, 2.048], [-8.027, 4.634, 2.048], [-10.033, 1.158, 2.048], [-4.013, 4.634, 2.048], [-6.02, 1.158, 2.048], [0.0, 4.634, 4.506], [-2.007, 1.158, 4.506], [-12.04, 4.634, 4.506], [-14.047, 1.158, 4.506], [-8.027, 4.634, 4.506], [-10.033, 1.158, 4.506], [-4.013, 4.634, 4.506], [-6.02, 1.158, 4.506], [-14.047, 5.793, 5.325], [0.0, 2.317, 5.325], [-10.033, 5.793, 5.325], [-12.04, 2.317, 5.325], [-6.02, 5.793, 5.325], [-8.027, 2.317, 5.325], [-2.007, 5.793, 5.325], [-4.013, 2.317, 5.325], [-12.019, 2.235, 7.747], [-10.132, 5.725, 7.782], [-5.995, 5.787, 7.774], [-0.026, 2.32, 7.789], [-14.083, 5.766, 7.756], [-8.037, 2.316, 7.808], [-2.053, 5.814, 7.869], [-3.958, 2.374, 7.868], [-8.076, 6.882, 8.447], [-14.004, 3.424, 8.509], [-0.009, 6.962, 8.62], [-6.023, 3.49, 8.664], [-10.093, 3.42, 8.685], [-12.111, 6.921, 8.724], [-4.087, 0.062, 8.753], [-1.892, 3.541, 8.852], [-13.218, 4.201, 10.708], [-13.217, 6.616, 10.859], [-8.372, 0.252, 10.822], [-15.679, 0.165, 11.05], [-5.086, 6.946, 11.093], [-10.766, 3.576, 11.111], [-0.511, 3.579, 11.124], [-5.674, 3.426, 11.127], [-10.881, 0.09, 11.186], [-6.671, 1.5, 12.004], [-14.954, 5.092, 12.039], [-4.293, 5.022, 12.054], [-1.173, 1.59, 12.059], [-9.482, 5.288, 12.125], [-12.066, 1.822, 12.154], [-2.68, 6.76, 13.037], [-8.17, 3.312, 13.098], [-2.833, 3.258, 13.085], [-13.29, 6.836, 13.341], [-13.718, 3.3, 13.39], [-7.84, 6.712, 13.485], [-0.342, 5.348, 14.111], [-10.533, 1.919, 14.162], [-5.208, 1.823, 14.119], [-10.963, 5.366, 14.195], [0.054, 1.824, 14.22], [-5.535, 5.23, 14.223], [-4.063, 6.919, 15.343], [-14.826, 6.929, 15.408], [-9.454, 6.961, 15.44], [-1.451, 3.46, 15.356], [-12.114, 3.486, 15.408], [-6.77, 3.425, 15.377], [-2.915, 5.082, 16.617], [-13.642, 5.095, 16.652], [-8.271, 5.064, 16.635], [-2.611, 1.606, 16.607], [-13.298, 1.616, 16.64], [-7.935, 1.622, 16.655], [-5.272, 3.665, 17.498], [0.055, 3.669, 17.481], [-10.633, 3.677, 17.518], [-5.577, 0.184, 17.475], [-0.259, 0.2, 17.514], [-10.953, 0.203, 17.524], [-4.097, 1.818, 18.736], [-14.803, 1.828, 18.734], [-9.451, 1.829, 18.755], [-1.43, 5.297, 18.743], [-12.131, 5.305, 18.755], [-6.774, 5.297, 18.73], [-2.922, -0.024, 19.995], [-13.627, -0.016, 19.995], [-8.288, -0.037, 19.977], [-2.607, 3.448, 19.994], [-13.289, 3.44, 19.983], [-7.954, 3.456, 19.995], [-5.298, 5.516, 20.844], [0.077, 5.52, 20.853], [-10.636, 5.515, 20.872], [-5.604, 2.042, 20.85], [-0.231, 2.042, 20.849], [-10.944, 2.038, 20.875], [-4.117, 3.694, 22.108], [-14.754, 3.653, 22.081], [-9.446, 3.673, 22.117], [-1.411, 0.219, 22.111], [-12.136, 0.197, 22.117], [-6.827, 0.176, 22.078]]}, "structure_relaxed_in_r2scan": {"lattice_angstrom": [[0.0, 6.951, 0.0], [-16.053, 0.0, 0.0], [0.24, -1.679, 38.457]], "species": ["Sb", "Sb", "Sb", "Sb", "Sb", "Sb", "Sb", "Sb", "Sb", "Sb", "Sb", "Sb", "Ni", "Ni", "Ni", "Ni", "Ni", "Ni", "Ge", "Ge", "Ge", "Ge", "Ge", "Ge", "Ni", "Ni", "Ge", "Ge", "Ge", "Ge", "Ge", "Ge", "Ge", "Ge", "Ge", "Ge", "Ge", "Ge", "Ge", "Ge", "Ge", "Ge", "Ge", "Ge", "Ge", "Ge", "Ge", "Ge", "Ge", "Ge", "Ge", "Ge", "Ge", "Ge", "Ge", "Ge", "Ge", "Ge", "Ge", "Ge", "Ge", "Ge", "Ge", "Ge", "Ge", "Ge", "Ge", "Ge", "Ge", "Ge", "Ge", "Ge", "Ge", "Ge", "Ge", "Ge", "Ge", "Ge", "Ge", "Ge", "Ge", "Ge", "Ge", "Ge", "Ge", "Ge", "Ge", "Ge", "Ge", "Ge", "Ge", "Ge", "Ge", "Ge", "Ge", "Ge", "Ge", "Ge", "Ge", "Ge", "Ge", "Ge", "Ge", "Ge", "Ge", "Ge", "Ge", "Ge", "Ge", "Ge", "Ge", "Ge", "Ge", "Ge", "Ge", "Ge", "Ge", "Ge", "Ge", "Ge", "Ge", "Ge", "Ge", "Ge", "Ge", "Ge", "Ge", "Ge", "Ge", "Ge", "Ge", "Ni", "Ge", "Ge", "Ge", "Ge", "Ge", "Ge", "Ge", "Ni", "Ni", "Ni", "Ni", "Ni", "Ni", "Sb", "Sb", "Sb", "Sb", "Sb", "Sb", "Sb", "Sb", "Sb", "Sb", "Sb", "Sb", "Ni", "Ni", "Ni", "Ni", "Ni", "Ni", "Sb", "Sb", "Sb", "Sb", "Sb", "Sb", "Sb", "Sb", "Sb", "Sb", "Sb", "Sb", "Ni", "Ni", "Ni", "Ni", "Ni", "Ni", "Sb", "Sb", "Sb", "Sb", "Sb", "Sb", "Sb", "Sb", "Sb", "Sb", "Sb", "Sb", "Ni", "Ni", "Ni", "Ni", "Ni", "Ni"], "cartesian_positions_angstrom": [[-13.511, 6.9, -15.124], [-8.548, 3.424, -15.128], [-2.778, 6.913, -15.14], [-3.229, 3.439, -15.142], [-8.199, 6.882, -15.045], [-13.861, 3.406, -15.046], [-0.442, 5.42, -14.35], [-5.564, 1.944, -14.351], [-10.891, 1.965, -14.251], [-11.164, 5.441, -14.254], [-0.227, 2.023, -14.181], [-5.78, 5.501, -14.181], [-14.998, 0.157, -13.026], [-7.061, 3.632, -13.03], [-1.882, 3.706, -13.024], [-4.127, 0.231, -13.021], [-9.759, 0.122, -12.951], [-12.299, 3.597, -12.957], [-8.632, 5.153, -12.086], [-13.43, 1.684, -12.082], [-13.572, 5.459, -12.082], [-8.493, 1.988, -12.079], [-2.395, 5.909, -12.086], [-3.613, 2.433, -12.085], [-6.002, 1.557, -11.89], [-16.065, 5.034, -11.89], [-10.342, 3.545, -11.228], [-11.725, 0.068, -11.228], [-5.63, 3.869, -11.094], [-0.381, 0.394, -11.093], [-4.948, 6.433, -10.935], [-1.066, 2.957, -10.935], [-14.543, 3.477, -10.827], [-7.528, 0.002, -10.831], [-10.073, 3.51, -8.711], [-12.0, 0.033, -8.712], [-6.025, 3.494, -8.655], [-16.046, 6.97, -8.654], [-4.06, 6.922, -8.641], [-1.957, 3.446, -8.641], [-14.023, 3.525, -8.465], [-8.05, 0.049, -8.468], [-8.046, 4.631, -7.81], [-14.026, 1.156, -7.808], [-4.003, 4.609, -7.801], [-2.015, 1.134, -7.801], [-10.077, 1.222, -7.785], [-11.996, 4.698, -7.784], [-0.011, 4.659, -7.759], [-6.007, 1.183, -7.76], [-6.02, 1.158, -5.325], [-8.027, 4.634, -5.325], [-2.007, 1.158, -5.325], [-4.013, 4.634, -5.325], [-14.047, 1.158, -5.325], [0.0, 4.634, -5.325], [-10.033, 1.158, -5.325], [-12.04, 4.634, -5.325], [-4.013, 2.317, -4.506], [-6.02, 5.793, -4.506], [0.0, 2.317, -4.506], [-2.007, 5.793, -4.506], [-12.04, 2.317, -4.506], [-14.047, 5.793, -4.506], [-8.027, 2.317, -4.506], [-10.033, 5.793, -4.506], [-4.013, 2.317, -2.048], [-6.02, 5.793, -2.048], [0.0, 2.317, -2.048], [-2.007, 5.793, -2.048], [-12.04, 2.317, -2.048], [-14.047, 5.793, -2.048], [-8.027, 2.317, -2.048], [-10.033, 5.793, -2.048], [-2.007, 3.476, -1.229], [-4.013, 6.951, -1.229], [-14.047, 3.476, -1.229], [0.0, 6.951, -1.229], [-10.033, 3.476, -1.229], [-12.04, 6.951, -1.229], [-6.02, 3.476, -1.229], [-8.027, 6.951, -1.229], [-2.007, 3.476, 1.229], [-4.013, 6.951, 1.229], [-14.047, 3.476, 1.229], [0.0, 6.951, 1.229], [-10.033, 3.476, 1.229], [-12.04, 6.951, 1.229], [-6.02, 3.476, 1.229], [-8.027, 6.951, 1.229], [0.0, 4.634, 2.048], [-2.007, 1.158, 2.048], [-12.04, 4.634, 2.048], [-14.047, 1.158, 2.048], [-8.027, 4.634, 2.048], [-10.033, 1.158, 2.048], [-4.013, 4.634, 2.048], [-6.02, 1.158, 2.048], [0.0, 4.634, 4.506], [-2.007, 1.158, 4.506], [-12.04, 4.634, 4.506], [-14.047, 1.158, 4.506], [-8.027, 4.634, 4.506], [-10.033, 1.158, 4.506], [-4.013, 4.634, 4.506], [-6.02, 1.158, 4.506], [-14.047, 5.793, 5.325], [0.0, 2.317, 5.325], [-10.033, 5.793, 5.325], [-12.04, 2.317, 5.325], [-6.02, 5.793, 5.325], [-8.027, 2.317, 5.325], [-2.007, 5.793, 5.325], [-4.013, 2.317, 5.325], [-12.008, 2.234, 7.748], [-10.118, 5.72, 7.778], [-5.987, 5.778, 7.769], [-0.02, 2.316, 7.776], [-14.081, 5.757, 7.776], [-8.024, 2.302, 7.814], [-2.055, 5.808, 7.86], [-3.939, 2.358, 7.862], [-8.058, 6.859, 8.443], [-14.006, 3.396, 8.492], [-0.016, 6.961, 8.601], [-5.995, 3.478, 8.636], [-10.079, 3.414, 8.665], [-12.081, 6.909, 8.707], [-4.083, 0.054, 8.741], [-1.888, 3.533, 8.819], [-13.253, 4.171, 10.69], [-13.193, 6.566, 10.852], [-8.399, 0.415, 10.79], [-15.764, 0.141, 11.055], [-5.087, 6.987, 11.078], [-10.764, 3.596, 11.084], [-0.527, 3.621, 11.087], [-5.652, 3.459, 11.099], [-10.857, 0.142, 11.167], [-6.65, 1.562, 12.023], [-14.964, 5.119, 12.03], [-4.289, 5.072, 12.06], [-1.206, 1.642, 12.063], [-9.51, 5.323, 12.116], [-12.074, 1.861, 12.145], [-2.64, 6.762, 13.085], [-8.189, 3.355, 13.114], [-2.89, 3.268, 13.112], [-13.279, 6.871, 13.325], [-13.744, 3.304, 13.373], [-7.842, 6.729, 13.425], [-0.324, 5.337, 14.142], [-10.532, 1.929, 14.155], [-5.229, 1.825, 14.152], [-10.981, 5.384, 14.188], [0.052, 1.831, 14.232], [-5.555, 5.255, 14.226], [-4.071, 6.921, 15.354], [-14.84, 6.941, 15.409], [-9.444, 6.969, 15.408], [-1.457, 3.456, 15.361], [-12.117, 3.493, 15.387], [-6.75, 3.441, 15.391], [-2.923, 5.078, 16.617], [-13.647, 5.103, 16.622], [-8.284, 5.077, 16.609], [-2.606, 1.601, 16.614], [-13.289, 1.62, 16.618], [-7.927, 1.628, 16.627], [-5.253, 3.658, 17.522], [0.076, 3.653, 17.488], [-10.624, 3.661, 17.506], [-5.598, 0.172, 17.489], [-0.273, 0.19, 17.532], [-10.958, 0.186, 17.503], [-4.098, 1.794, 18.738], [-14.797, 1.81, 18.732], [-9.454, 1.807, 18.732], [-1.432, 5.272, 18.738], [-12.125, 5.285, 18.732], [-6.78, 5.278, 18.727], [-2.932, -0.055, 19.985], [-13.626, -0.042, 19.971], [-8.29, -0.048, 19.96], [-2.6, 3.422, 19.983], [-13.283, 3.432, 19.965], [-7.953, 3.432, 19.972], [-5.291, 5.472, 20.851], [0.099, 5.475, 20.849], [-10.618, 5.473, 20.865], [-5.626, 1.997, 20.849], [-0.238, 1.997, 20.851], [-10.958, 1.995, 20.864], [-4.12, 3.638, 22.095], [-14.746, 3.601, 22.066], [-9.442, 3.616, 22.088], [-1.408, 0.162, 22.095], [-12.135, 0.14, 22.089], [-6.833, 0.124, 22.067]]}}], "notes_on_the_results": {"notes": ["at hole barriers under 0.02 eV the Fermi level is inside r²SCAN's own valence band, whose holes may hold the barrier up", "the search could add or remove atoms at the chemical potentials given, as if from a reservoir, and the interface energy includes what that gained; had the two crystals been their only source, with pure elements left over, the same cells would give 0.89 J/m², or less if those elements reacted in turn"]}, "run_times": ["structure search with the learned potential PET-MAD, 2 runs (182 to 199 atoms): 747 to 799 s each on 16 vCPUs (AMD EPYC).", "r²SCAN relaxation in our DFT code, 2 runs (182 to 199 atoms): 135 to 230 s each on 60 vCPUs (AMD EPYC).", "r²SCAN single point in our DFT code (182 atoms): 719 s on 60 vCPUs (Intel Xeon).", "r²SCAN single point in our DFT code (199 atoms): 156 s on 60 vCPUs (Intel Xeon)."]}